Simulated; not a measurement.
{"formula": "Sr2BiInO6", "space_group": "P2_1/c", "property": "Seebeck coefficient against doping and temperature", "of": {"carriers": "electrons"}, "method": {"name": "Boltzmann equation at a constant relaxation time, on r²SCAN's bands with spin–orbit coupling", "program": "The DFT code and BoltzTraP2 26.3.1", "known_error": "In our only tests with gaps over 1 eV in r²SCAN, on three oxides and TiCoSb, whose gaps reach 2.2 eV, it fell short of all 14 measured coefficients, typically by a third. Our checks add no k-points between the lines that a note describes, so a value can occasionally be off by several times what they show, above all where many bands cross near an edge, as in a supercell."}, "notes": ["Each mass is that of one parabolic band with as many electrons and the same conductivity or Seebeck coefficient.", "The values without an axis are for grains of all orientations side by side. In so low a symmetry the axes are the conductivity's principal ones, which are found anew at each doping and temperature.", "While one sign of carrier conducts, the coefficient depends on how the relaxation time changes with energy, and not on its length. The second set of values has scattering in proportion to the density of states, which in doped crystals missed measurements by more, nearly always falling short, and sometimes had the wrong sign.", "The highest power factor is sought among the dopings of 10¹⁷ to 10²¹ per cm³ that give the coefficient the carriers' own sign, and leave the Fermi level within 0.5 eV of the gap.", "Doping only moves the Fermi level in the static crystal's bands, which is crude at 10²¹ per cm³. Phonon drag and polarons are left out, and whether the crystal can be so doped or so heated isn't calculated.", "The remaining notes are on the crystal's structure and ground state.", "The gap of an oxide of Zn, Cd, In or tetravalent Sn in r²SCAN is often half the real one."], "caution": "The crystal's structure or ground state is in some doubt; see the notes after the results.", "values": {"net_doping_per_cm3": [1e+18, 1e+19, 1e+20, 1e+21], "seebeck_coefficient_microvolt_per_K": {"300 K": [-410, -219, -72, null], "600 K": [-502, -306, -130, null], "900 K": [-556, -359, -174, null]}, "seebeck_coefficient_with_scattering_by_density_of_states_microvolt_per_K": {"300 K": [-365, -177, -47, null], "600 K": [-453, -259, -93, null], "900 K": [-505, -309, -130, null]}, "seebeck_coefficient_by_axis_microvolt_per_K": {"best conducting": {"300 K": [null, null, -72, null], "600 K": [-501, -305, -130, null], "900 K": [-554, -357, -172, null]}, "second": {"300 K": [-410, null, null, null], "600 K": [null, null, -130, null], "900 K": [null, null, -174, null]}, "third": {"300 K": [-412, -220, null, null], "600 K": [-503, -308, null, null], "900 K": [-558, -361, -176, null]}}, "conductivity_over_relaxation_time_1e18_per_ohm_m_s": {"300 K": [null, null, null, null], "600 K": [null, null, 4.9, null], "900 K": [0.05, 0.5, 4.8, null]}, "conductivity_over_relaxation_time_by_axis_1e18_per_ohm_m_s": {"best conducting": {"300 K": [null, null, 6.0, null], "600 K": [0.061, 0.61, 5.8, null], "900 K": [0.059, 0.59, 5.7, null]}, "second": {"300 K": [0.051, null, 4.9, null], "600 K": [null, null, 4.8, null], "900 K": [null, null, 4.7, null]}, "third": {"300 K": [0.044, 0.44, null, null], "600 K": [0.043, 0.43, null, null], "900 K": [0.042, 0.42, 4.2, null]}}, "undoped_seebeck_coefficient_microvolt_per_K": {"900 K": -704}, "undoped_seebeck_coefficient_with_scattering_by_density_of_states_microvolt_per_K": {"900 K": -845}, "undoped_seebeck_coefficient_by_axis_microvolt_per_K": {"best conducting": {"900 K": -720}, "second": {"900 K": null}, "third": {"900 K": -677}}, "undoped_conductivity_over_relaxation_time_1e18_per_ohm_m_s": {"900 K": 0.001}, "undoped_conductivity_over_relaxation_time_by_axis_1e18_per_ohm_m_s": {"best conducting": {"900 K": 0.0012}, "second": {"900 K": null}, "third": {"900 K": 0.00087}}, "undoped_carriers_of_each_sign_per_cm3": {"900 K": 1.8e+16}, "fermi_level_above_the_conduction_band_bottom_eV": {"300 K": [-0.06, 0.01, 0.14, null], "600 K": [-0.17, -0.05, 0.12, null], "900 K": [-0.31, -0.12, 0.1, null]}, "conductivity_mass_in_electron_masses": {"300 K": [null, null, null, null], "600 K": [null, null, 0.57, null], "900 K": [0.57, 0.57, 0.58, null]}, "seebeck_mass_in_electron_masses": {"300 K": [0.52, 0.53, 0.54, null], "600 K": [0.53, 0.53, 0.54, null], "900 K": [0.54, 0.54, 0.55, null]}, "highest_power_factor_over_relaxation_time_1e10_W_per_m_K2_s": {"300 K": null, "600 K": null, "900 K": 15}, "doping_at_that_power_factor_per_cm3": {"300 K": null, "600 K": null, "900 K": 2e+20}, "seebeck_coefficient_at_that_power_factor_microvolt_per_K": {"300 K": null, "600 K": null, "900 K": -132}, "gap_of_these_bands_eV": 1.53}, "structure": {"cell": {"a": 5.822, "b": 5.909, "c": 10.103, "beta": 125.15}, "sites": [["Sr", "4e", 0.2604, 0.0422, 0.7506], ["Bi", "2a", 0, 0, 0], ["In", "2d", 0.5, 0, 0.5], ["O", "4e", 0.1608, 0.0275, 0.2467], ["O", "4e", 0.249, 0.7119, 0.0464], ["O", "4e", 0.334, 0.2047, 0.0443]], "relaxed_in": "r²SCAN", "starting_structure": "a calculated one from the Alexandria database"}, "ground_state": {"method": "r²SCAN", "program": "dft", "energy_above_hull_meV_per_atom": 0, "magnetic_order": "none"}, "notes_on_the_results": {"notes": ["The bands have a gap of 1.53 eV, against a gap of 1.51 eV without spin–orbit coupling.", "Within 0.3 eV of their bottom, the conduction bands have minima at Γ (one valley).", "The sums count the calculated bands' states within 1.2 eV of the band edges, with BoltzTraP2's limit on the Fermi function's argument (fd._FD_XMAX) set to 60. For the second set, our script finds the mean squared velocity at each energy in bins of 0.005 meV, on up to eight randomly shifted k-meshes.", "BoltzTraP2 interpolated the bands from 588 k-points that symmetry leaves distinct, and misses further points near the edges by about 1 meV. The crystal's lattice planes lie up to 8.3 Å apart, so each k-point near a band edge was put on a line of 12 across the zone, at right angles to those planes. As a check, the sums were repeated with lines of half as many, and with a Fourier series that is smoother from one line to the next, each time with other random shifts. That changes the given tables of Seebeck coefficients and conductivities by 5% or less, with a coefficient's size taken as at least 86 μV/K and at most 500. Any that it changes by over 5%, or doesn't give, is null, as is an axis's coefficient wherever its conductivity is. So is any mass or power factor that rests on one, or itself changes by over 10%, or whose best doping isn't settled.", "The undoped values hang on the gap, and the coefficient above all on the assumption that electrons and holes have the same relaxation time. At 900 K they hold only for a perfect crystal, since a real one's defects can outnumber so few carriers. At 300 and 600 K so few carriers cross the gap that they aren't given.", "A Seebeck coefficient is also null where the Fermi level would lie over 0.5 eV beyond the gap, which wasn't calculated.", "The remaining notes are on the crystal's structure and ground state.", "Learned potentials relaxed some other structures of this formula and put them higher, and DFT didn't calculate them, so one may still be lower."]}, "run_times": {"this_property": ["r²SCAN+SOC single point with band energies, 3 runs (20 atoms, 36 k-points): from 25 s (bands at 48 k-points) to 72 s (bands at 146 k-points) on 16 vCPUs (AMD EPYC), summing to 2.2 min.", "r²SCAN+SOC single point with band energies, 2 runs (20 atoms, 36 k-points, bands at 195 k-points): 78 s to 3.3 min each on 16 vCPUs (Intel Xeon).", "BoltzTraP2, band interpolation and Boltzmann transport, 3 runs (20 atoms, 20 bands): from 20 s to 24 s (both of those: 588 irreducible k-points) on 4 vCPUs (Intel Xeon), summing to 64 s.", "BoltzTraP2, band interpolation and search for valleys (20 atoms, 20 bands, 204 irreducible k-points): 4 s on 4 vCPUs (AMD EPYC).", "Together these used 1.9 vCPU-hours."]}}